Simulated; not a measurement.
{"formula": "KTl3Mn2Cl9", "space_group": "P-3m1", "property": "plasma frequency and Fermi velocity", "method": {"name": "r²SCAN+U+rVV10 (U = 1.7 eV on Mn)", "program": "The DFT code and BoltzTraP2 26.3.1", "known_error": "In our tests on 28 metals, its plasma frequencies missed the measured ones by 13% in the median and were mostly too high, most of all in the magnets Fe and FeSn, at 1.7 and 2.6 times the measured."}, "notes": ["BoltzTraP2 interpolated the bands from 161 irreducible k-points. The sums over the Fermi surface are at 300 K, without spin–orbit coupling. The plasma frequency is Drude's, unscreened. All electrons are taken to have one mean free path λ, which isn't calculated. Correlations that make electrons heavier are left out.", "These figures depend on the U, and this method can leave a real Mott insulator metallic.", "These are the figures of the magnetic order that is given, and can change much with that order.", "The remaining notes are on the crystal's structure and ground state.", "r²SCAN+U+rVV10 can choose the wrong magnetic order, or give one to a crystal that really has none."], "caution": "Some of these results are doubtful; see the notes after them.", "structure": {"cell": {"a": 6.98, "c": 10.045}, "sites": [["K", "1a", 0, 0, 0], ["Tl", "1b", 0, 0, 0.5], ["Tl", "2d", "1/3", "2/3", 0.2424], ["Mn", "2d", "1/3", "2/3", 0.655], ["Cl", "3f", 0.5, 0, 0.5], ["Cl", "6i", 0.1668, 0.8332, 0.7779]], "relaxed_in": "r²SCAN+U+rVV10 (U = 1.7 eV on Mn)", "starting_structure": "a calculated one from the Alexandria database"}, "values": {"plasma_frequency_eV": 0.85, "rms_fermi_velocity_1e5_m_per_s": 2.35, "resistivity_times_mean_free_path_1e-16_ohm_m2": 162, "lowest_plasma_frequency_eV": 0.12, "highest_plasma_frequency_eV": 1.04, "resistivity_times_mean_free_path_along_best_axis_1e-16_ohm_m2": 109, "resistivity_times_mean_free_path_along_worst_axis_1e-16_ohm_m2": null, "spin_polarisation_of_current_percent": 100}, "ground_state": {"method": "r²SCAN+U+rVV10", "program": "dft", "energy_above_hull_meV_per_atom": 79, "magnetic_order": "ferromagnetic", "kind_of_order_is_decided_in_this_method": false}, "notes_on_the_results": {"notes": ["The plasma frequency is 1.04 eV in the ab plane and 0.12 along c, with a root mean square of 0.85.", "The resistivity times λ is 109 × 10⁻¹⁶ Ω m² in the ab plane and 6700 along c, with a harmonic mean of 162. A product of over 999 isn't given as a value, since it is only rough, and the k-mesh's noise can make it far too low.", "The mean plasma frequency is 0.85 eV for the majority spin and 0.00 eV for the minority spin, which add in squares. In these sums the two spins have 0.14 and 0.00 states per eV and atom. With one relaxation time, the current's spin polarisation is 100%, in favour of the majority spin.", "A plasma frequency under 0.2 eV may be mostly the k-mesh's noise.", "The remaining notes are on the crystal's structure and ground state.", "The magnetic order is undecided, since the lowest states are too close to rank with confidence.", "The ground state's Fermi level lies about 0.2 eV below a gap of about 2.9 eV, with 1 hole between them for every 15 atoms.", "The crystal comes out as a metal with its U, which suits insulators: a U favours moments, and an order of charges or orbitals that would open a gap can be missed."]}, "run_times": {"this_property": ["r²SCAN+U+rVV10 single point with band energies, 5 runs (15 atoms, 288 k-points, spin-polarised): from 31 s (bands at 31 k-points) to 1.8 min (bands at 320 k-points) on 16 vCPUs (Intel Xeon), summing to 6.3 min.", "BoltzTraP2, band interpolation and Boltzmann transport, 3 runs (15 atoms): from 2 s (3 bands, 31 irreducible k-points) to 3 s (2 bands, 80 irreducible k-points) on 4 vCPUs (AMD EPYC), summing to 7 s.", "Together these used 1.7 vCPU-hours."]}}